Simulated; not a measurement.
{"formula": "C15H18N2O", "space_group": "P-1", "property": "relaxed structure and formation energy", "method": {"name": "r²SCAN+rVV10", "program": "dft", "known_error": "On molecular and organic crystals with hydrogen in our tests, none with a Hubbard U, it put 14 formation energies 0.1 eV per atom below their measured enthalpies, and made volumes 5% too small, on average. Its competing phases and elements may have used any of our builds. Put on one zero, their energies agreed within 0.13 meV per atom in nine of ten, but about one magnetic run in fifty ended in another state."}, "notes": ["The hull is built from a list of measured and predicted phases of these elements, in the same method. Most of those were relaxed by a learned potential and then loosely by DFT, which in a few left the potential's cell as it was.", "The formation energy leaves out zero-point energy, which matters with so much hydrogen, and in our tests those of compounds rich in N–H bonds lay 0.06 to 0.19 eV per atom below their measured enthalpies.", "The cohesive energy is relative to free atoms, and not to free molecules.", "An organic compound can lie far above the hull and still keep, since its bonds change only over high barriers.", "The groups are judged by their atoms' distances, and leave out bonds to metals.", "A label such as C1 counts that element's sites, in the structure's order.", "The formation energy is relative to graphite, H₂ molecules, O₂ molecules and N₂ molecules.", "Our list of phases has no other structure of this formula, so none was compared.", "In a crystal of molecules, the gap in r²SCAN+rVV10 was typically 35 to 45% narrower than by G₀W₀ in our tests."], "structure": {"cell": {"a": 5.282, "b": 9.927, "c": 12.208, "alpha": 75.98, "beta": 85.28, "gamma": 83.85}, "sites": [["C", "2i", 0.0582, 0.0809, 0.2831], ["C", "2i", 0.0914, 0.3564, 0.1647], ["C", "2i", 0.0906, 0.721, 0.8629], ["C", "2i", 0.1078, 0.8585, 0.8024], ["C", "2i", 0.1355, 0.7257, 0.4629], ["C", "2i", 0.1757, 0.6444, 0.3709], ["C", "2i", 0.1992, 0.8755, 0.4192], ["C", "2i", 0.242, 0.1572, 0.3096], ["C", "2i", 0.2533, 0.2954, 0.2497], ["C", "2i", 0.2861, 0.8407, 0.0422], ["C", "2i", 0.2995, 0.6579, 0.562], ["C", "2i", 0.3088, 0.3202, 0.8578], ["C", "2i", 0.3708, 0.7108, 0.019], ["C", "2i", 0.3703, 0.1904, 0.8346], ["C", "2i", 0.4183, 0.8897, 0.1152], ["H", "2i", 0.0656, 0.2712, 0.5063], ["H", "2i", 0.072, 0.6968, 0.2964], ["H", "2i", 0.1086, 0.4622, 0.1164], ["H", "2i", 0.1137, 0.5396, 0.4021], ["H", "2i", 0.1192, 0.8999, 0.0036], ["H", "2i", 0.1523, 0.3892, 0.8173], ["H", "2i", 0.1852, 0.9285, 0.4891], ["H", "2i", 0.253, 0.919, 0.8186], ["H", "2i", 0.2634, 0.5489, 0.5956], ["H", "2i", 0.2613, 0.7115, 0.6307], ["H", "2i", 0.2597, 0.1554, 0.7776], ["H", "2i", 0.318, 0.5512, 0.9472], ["H", "2i", 0.3776, 0.6336, 0.3438], ["H", "2i", 0.374, 0.1116, 0.3746], ["H", "2i", 0.3556, 0.9904, 0.1327], ["H", "2i", 0.395, 0.8786, 0.3809], ["H", "2i", 0.3954, 0.3561, 0.2687], ["H", "2i", 0.5022, 0.6598, 0.5348], ["O", "2i", 0.024, 0.9461, 0.3364], ["N", "2i", 0.2552, 0.6535, 0.9471], ["N", "2i", 0.4324, 0.3699, 0.9284]], "relaxed_in": "r²SCAN+rVV10", "before_relaxation": {"source": "a measured one from the Crystallography Open Database", "space_group": "P-1", "cell": {"a": 5.409, "b": 10.027, "c": 12.418, "alpha": 75.87, "beta": 86.41, "gamma": 83.22}, "sites": [["C", "2i", 0.0551, 0.0815, 0.2832], ["C", "2i", 0.0914, 0.3524, 0.1636], ["C", "2i", 0.0912, 0.722, 0.8622], ["C", "2i", 0.1106, 0.8568, 0.801], ["C", "2i", 0.1315, 0.7283, 0.4619], ["C", "2i", 0.1672, 0.6485, 0.371], ["C", "2i", 0.194, 0.8759, 0.4193], ["C", "2i", 0.2387, 0.1545, 0.3084], ["C", "2i", 0.2516, 0.2906, 0.2478], ["C", "2i", 0.2801, 0.8401, 0.0398], ["C", "2i", 0.2953, 0.6583, 0.5602], ["C", "2i", 0.3165, 0.317, 0.8599], ["C", "2i", 0.3682, 0.7114, 0.0177], ["C", "2i", 0.383, 0.1893, 0.8371], ["C", "2i", 0.4073, 0.8892, 0.1121], ["H", "2i", 0.0468, 0.2697, 0.5112], ["H", "2i", 0.0601, 0.6952, 0.3092], ["H", "2i", 0.1046, 0.445, 0.1232], ["H", "2i", 0.1226, 0.5542, 0.4011], ["H", "2i", 0.1356, 0.8922, 0.0054], ["H", "2i", 0.1775, 0.3725, 0.8233], ["H", "2i", 0.1854, 0.9223, 0.4815], ["H", "2i", 0.2369, 0.9071, 0.8165], ["H", "2i", 0.2519, 0.564, 0.591], ["H", "2i", 0.2682, 0.711, 0.6175], ["H", "2i", 0.2894, 0.1562, 0.7887], ["H", "2i", 0.2912, 0.5639, 0.9543], ["H", "2i", 0.3417, 0.6448, 0.3444], ["H", "2i", 0.3522, 0.1127, 0.3654], ["H", "2i", 0.3521, 0.9765, 0.1273], ["H", "2i", 0.3652, 0.8765, 0.3861], ["H", "2i", 0.3741, 0.342, 0.265], ["H", "2i", 0.4708, 0.6551, 0.535], ["O", "2i", 0.0188, 0.948, 0.3373], ["N", "2i", 0.2561, 0.6536, 0.9464], ["N", "2i", 0.4352, 0.3679, 0.9302]]}}, "values": {"formation_energy_eV_per_atom": -0.111, "energy_above_hull_meV_per_atom": 150, "cohesive_energy_eV_per_atom": 4.84, "band_gap_eV": 3.02, "gap_is_direct": false, "least_direct_gap_eV": 3.06, "density_g_per_cm3": 1.31, "volume_Å3_per_atom": 8.56, "magnetic_order": "none", "covalent_groups_of_non_metals_per_formula_unit": {"C15H18N2O": 1}, "dimensions_of_bonding": 0, "is_polar": false, "nearest_neighbours_Å": {"H–N": 1.03, "C–H": 1.08, "C–N": 1.33, "C–O": 1.36, "C–C": 1.38}, "neighbours": {"C1": "1 O at 1.36 Å and 2 C at 1.40 Å", "C2, C4, C8, C9, C10, C14 and C15": "1 H at 1.08 Å and 2 C at 1.38 to 1.41 Å (C–C–C 117 to 122°)", "C3": "2 C at 1.39 and 1.40 Å and 1 N at 1.40 Å", "C5": "1 H at 1.10 Å and 3 C at 1.52 Å", "C6 and C11": "3 H at 1.09 to 1.10 Å and 1 C at 1.52 Å", "C7": "2 H at 1.10 Å (108° apart), 1 O at 1.43 Å and 1 C at 1.52 Å (O–C–C 109°)", "C12": "1 H at 1.09 Å, 1 N at 1.33 Å and 1 C at 1.38 Å (N–C–C 124°)", "C13": "2 N at 1.35 and 1.37 Å and 1 C at 1.41 Å", "H1, H2, H3, H4, H5, H6, H7, H8, H9, H10, H11, H13, H14, H15, H16, H17 and H18": "1 C at 1.08 to 1.10 Å", "H12": "1 N at 1.03 Å, facing 1 N at 1.90 Å (N–H···N 173°)", "O": "2 C at 1.36 and 1.43 Å (118° apart)", "N1": "1 H at 1.03 Å and 2 C at 1.37 and 1.40 Å (C–N–C 128°)", "N2": "2 C at 1.33 and 1.35 Å (118° apart)"}, "lowest_mixture_of_other_formulas": [{"formula": "CH4", "space_group": "I-43m", "share_of_atoms": 0.347, "formation_energy_eV_per_atom": -0.258, "structure_is_from": "the Materials Project"}, {"formula": "C", "share_of_atoms": 0.347}, {"formula": "NH3·H2O", "space_group": "Pbca", "share_of_atoms": 0.194, "formation_energy_eV_per_atom": -0.675}, {"formula": "NH3", "space_group": "P2_13", "share_of_atoms": 0.111, "formation_energy_eV_per_atom": -0.365, "structure_is_from": "the Materials Project"}], "energy_above_that_mixture_meV_per_atom": 150}, "measured": ["Measured at 100 K: a = 5.409 Å, b = 10.027 Å, c = 12.418 Å, α = 75.87°, β = 86.41° and γ = 83.22° (Zhang et al., Inorganic Chemistry, 2009; COD 4338544). The relaxed volume is 4.9% smaller. In the measured cell, the relaxed fractional coordinates put every atom but H within 0.08 Å of its measured place, and every H within 0.22 Å. A measured place of H is often rough, above all where it was found with X-rays, which hardly see H and put it too near the atom that it is bonded to."], "notes_on_the_results": {"notes": ["DFT reaches this structure both by itself and after a learned potential has taken the relaxation's first steps. No distortion of lower symmetry was looked for, except any that an order of spins or orbitals brings, so the crystal may be unstable against one.", "The strongest bonds, judged by their lengths, form separate C₁₅H₁₈ON₂ groups, and the shortest contact between those is H–N at 1.90 Å. Between atoms other than H it is N–N at 2.93 Å.", "No moments survive from a start with parallel spins.", "The band gap is indirect, from the zone-boundary point k = (0.5, 0.5, 0.5) to the zone-boundary point k = (0.5, 0, 0). The least direct gap lies at the zone-boundary point k = (0.5, 0, 0.5). Here k is in the reciprocal axes of the conventional cell."]}, "run_times": {"relaxation_and_ground_state": ["The learned potential PET-MAD, first guess at the structure, which DFT may not use (72 atoms): 70 s on 4 vCPUs (AMD EPYC).", "r²SCAN+rVV10 single point, 2 runs (72 atoms, 16 k-points, spin-polarised): 9 to 27 s each on 16 vCPUs.", "r²SCAN+rVV10 relaxation, 5 runs (72 atoms): from 8 s (16 k-points, 2 steps) to 46 s (16 k-points, 13 steps) on 16 vCPUs, summing to 1.9 min.", "r²SCAN+rVV10 single point with band energies, 2 runs (72 atoms, 16 k-points): 32 s (bands at 36 k-points) and 36 s (bands at 82 k-points) on 16 vCPUs (Intel Xeon).", "Together these used 64 vCPU-minutes."]}}